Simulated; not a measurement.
{"what": "Modifying a surface, as before an etch: added HCl, on diamond(100)-(2×1), with one H on each dimer atom", "coverage": "2 HCl molecules in the cell, which is 2.0 per nm², or 1/8 for each (1×1) cell of the unreconstructed face", "series": "The coverage changes, through 1, 2, 3, 4 and 6 in the cell.", "method": "Plane-wave PAW DFT in our DFT code, with a smooth cutoff centred on 570 eV, a Γ-centred 3×3 mesh, a dipole correction, and Gaussian smearing of 0.02 eV, extrapolated to zero. Slabs and gases were relaxed in r²SCAN+rVV10. RPBE, rev-vdW-DF2 and HSE06 are single points on the r²SCAN+rVV10 structures and lattice, and of those only rev-vdW-DF2 has dispersion. The cell keeps the untreated lattice, so a modified layer can be strained. Energies have no zero-point, thermal or spin–orbit terms, and none is a barrier. Each slab's energy had a search for lower electronic states, spin-polarised ones included (a lighter one in HSE06). Each gas is the lowest of a few shapes, in each functional's own lowest spin, which needn't be the measured ground state.", "starting_surface": "C₁₂₈H₃₂, over 101.2 Å². The slab was cut from the bulk crystal, with 8 atomic layers and a back of H-ended dimers. The lowest 3 layers and their H are held.", "search": "Basin hopping with short anneals, on the learned potentials PET-MAD-XS and PET-MAD-S (1.6), which have no spin, tried 5,053 structures, with the added atoms on the surface, in its bonds and beneath it. From the lowest, 400 more were tried on another learned potential. The lowest structures at a neighbouring coverage (after a further search) and with other added elements were also tried here, first on a learned potential. The structure shown was missed by this coverage's own search, and made from the lowest with another element in the added one's place. The surface's own atoms could move, but none was added or lost. A structure didn't count if a molecule had come off (but for a hydride that hydrogen bonds hold), if two like added atoms had bonded, if one lay among the held atoms, or if it stood over 6 Å above the starting top. DFT calculated 20 of them and relaxed 8, with PET-MAD-S choosing the optimiser's steps. The lowest in this cell needn't be the real surface's form, nor one that it can reach.", "known_errors": "This kind's check against measurements passed for structures, and missed for energies and levels. In r²SCAN+rVV10, 25 bond lengths of adatoms on metals, Si and Ge were off by a mean 1.3% (0.03 Å), and the commonest site was right in all 30 layers, though for I on Ni(100) the lowest structure was a rebuilt one, and not the measured overlayer. It overbound H, O, Cl and I on metals by a mean 12% of the bond to the free atom (0.41 eV in 14 cases, against a mark of 8%), and by 28% in the four with a halogen. On those 14, rev-vdW-DF2 erred by 12% and RPBE by 5%. They take the lowest calculated coverage, which can be below the measured one. In r²SCAN+rVV10, eight changes of a work function, ionisation energy or electron affinity were off by a mean 38% (0.51 eV, against a mark of 25%), and 11 of 12 measured signs were right. The largest error was 87% (2.6 eV), for O on diamond, where the search found a rebuilt layer that the real surface needn't have. No binding energy was checked on a semiconductor. Against nine measured enthalpies of reactions among main-group gases, the bare electronic energies were off by a mean 2% (0.16 eV) in r²SCAN+rVV10, 8% in RPBE, 5% in rev-vdW-DF2 and 2% in HSE06. Against four of tungsten's fluorides, which also lack spin–orbit coupling, r²SCAN+rVV10 overbound by a mean 7% (0.9 eV). Removal energies haven't been checked against measurements, and aren't etch rates. They can jump by several eV between coverages, with how well the hole heals. Of about 1,600 whose remaining atoms another calculation also reached, a fifth were over 10% lower with the rest in its lowest known form. RPBE's removal energies can be far below the others'. In one test each on Si, TiN and HfO₂, relaxing the slabs in RPBE at its own volume raised them by 1, 5 and 19% (up to 0.65 eV), which closed under a fifth of that difference. A second search, twice as hard and from another seed, ended over 0.05 eV a cell above or below the first in 3 of 78 plain overlayers, and in 33 of 76 rebuilt layers. Those 33 differed by a median 3% of the mean reaction energy (0.04 eV), and four by over 10%. On the same structures and one k-point, VASP differed from our DFT code by a mean 0.7% in both 173 reaction energies (0.01 eV) and 100 removal energies (0.03 eV). Lower structures can still have been missed. A rebuilt layer's shift of levels depends on the structure that its search ended in, which all the methods share. In 76 such layers a second search moved it by a mean 22% (0.24 eV) in r²SCAN+rVV10, and by up to 2 eV, with a change of sign. It moved 78 plain overlayers' shifts by a mean 4%, and seven of those by 0.05 to 0.5 eV.", "lowest_structure_in_r²SCAN+rVV10": "Back bonds broken in the cell: 1. Added atoms that lie beneath a neighbour, other than H on N, O or a halogen: 0. Still whole: 1 of the 2 HCl. A whole HCl that only dispersion holds didn't count, and would probably be lower.", "reaction_energies_eV (negative is downhill)": [{"reaction": "HCl(g) → HCl(surface, split or whole)", "mean_from_the_starting_surface": {"r²SCAN+rVV10": 0.31, "RPBE": 0.88, "rev-vdW-DF2": 0.38, "HSE06": 0.59}, "methods_on_its_sign": "they agree", "mean_from_1_to_2_in_the_cell": {"r²SCAN+rVV10": -0.29, "RPBE": -0.03, "rev-vdW-DF2": -0.26, "HSE06": -0.12}}], "taking_off_an_atom": {"about": "The energy to take one atom of the surface into the gas, alone or with ligands from within 5 Å. PET-MAD-S ranked up to 12 unlike atoms that have enough within that reach, mostly with only their own and the nearest others, and DFT relaxed what the easiest of those left behind. That had no further search, so each value is an upper bound on its reaction's energy in this cell. A lone atom was taken from a modified site. Bonds and moves are net changes, since a like atom can drop into the hole. Only these products were tried.", "from_this_surface": [{"leaves_as": "CH₂(g)", "its_unpaired_electrons_in_r²SCAN+rVV10": 2, "energy_eV": {"r²SCAN+rVV10": 5.9, "RPBE": 5.07, "rev-vdW-DF2": 5.94, "HSE06": 6.16}, "methods_on_the_sign": "they agree", "bonds_cut": {"C–C": 2}, "its_ligands": "It had 2 of its 2 ligands already.", "atoms_tried": 12, "largest_move_of_the_rest_Å": 1.19}, {"leaves_as": "CCl₂(g)", "its_unpaired_electrons_in_r²SCAN+rVV10": 0, "energy_eV": {"r²SCAN+rVV10": 6.27, "RPBE": 5.0, "rev-vdW-DF2": 5.97, "HSE06": 6.25}, "methods_on_the_sign": "they agree", "bonds_cut": {"C–C": 3, "Cl–H": 1}, "net_bonds_gained_by_the_rest": {"C–H": 1}, "its_ligands": "It had 1 of its 2 ligands, and took 1 from other atoms.", "atoms_tried": 6, "largest_move_of_the_rest_Å": 2.37}], "from_the_starting_surface": [{"leaves_as": "CH(g)", "its_unpaired_electrons_in_r²SCAN+rVV10": 1, "energy_eV": {"r²SCAN+rVV10": 10.74, "RPBE": 10.02, "rev-vdW-DF2": 10.79, "HSE06": 11.13}, "methods_on_the_sign": "they agree", "bonds_cut": {"C–C": 3}, "its_ligands": "It had 1 of its 1 ligand already.", "atoms_tried": 3, "largest_move_of_the_rest_Å": 0.38}]}, "the_modified_layer": {"about": "All in r²SCAN+rVV10, as means over each group. For the surface's own atoms, two numbers are the values before and after the modification. Bonds are judged by distance. A back bond joins two of the starting surface's atoms, other than H and terminal groups, and counts as broken once it's 25% longer or another atom has gone into it. ICOHP (more negative for a stronger covalent bond, and not a bond energy) and the bond order ICOBI come from our DFT code's own, still provisional projection, and compare only between bonds of the same elements. Bader's charges are left out where their basins are in doubt. Löwdin's depend on the projection, and show only trends.", "added_atoms": [{"atoms": "1 Cl, bonded to 1 C", "height_over_those_Å": 1.74, "Bader_charge_e": -0.33, "Löwdin_charge_e": -0.08, "Cl–C": {"length_Å": 1.839, "ICOHP_eV": -7.26, "ICOBI": 0.89}}, {"atoms": "1 Cl, bonded to 1 H", "height_over_those_Å": 0.63, "Bader_charge_e": -0.36, "Löwdin_charge_e": -0.22, "Cl–H": {"length_Å": 1.298, "ICOHP_eV": -7.68, "ICOBI": 0.87}}, {"atoms": "1 H, bonded to 1 Cl", "height_over_those_Å": -0.63, "Bader_charge_e": 0.33, "Löwdin_charge_e": 0.24, "H–Cl": {"length_Å": 1.298, "ICOHP_eV": -7.68, "ICOBI": 0.87}}, {"atoms": "1 H, bonded to 1 C", "height_over_those_Å": 0.44, "Bader_charge_e": 0.01, "Löwdin_charge_e": 0.18, "H–C": {"length_Å": 1.073, "ICOHP_eV": -9.24, "ICOBI": 0.9}}], "lowest_and_highest_added_atom_over_the_starting_top_Å": [-0.52, 2.56], "mean_distance_to_the_nearest_like_added_atom_Å": {"H": 3.6, "Cl": 3.57}, "the_surface's_atoms": [{"atoms": "1 C, bonded to 1 Cl of the added atoms", "rise_Å": 0.0, "Bader_charge_e": [0.01, 0.09], "change_of_Löwdin_charge_e": 0.19, "back_bonds_an_atom": {"before": 3.0, "kept": 3.0}, "kept_back_bonds": {"to": "C", "length_Å": [1.566, 1.573], "ICOHP_eV": [-10.07, -10.09], "ICOBI": [0.961, 0.954]}}, {"atoms": "1 C, bonded to 1 H of the added atoms", "rise_Å": 0.07, "Bader_charge_e": [0.01, 0.03], "change_of_Löwdin_charge_e": -0.16, "back_bonds_an_atom": {"before": 3.0, "kept": 2.0, "broken": 1.0}, "kept_back_bonds": {"to": "C", "length_Å": [1.538, 1.53], "ICOHP_eV": [-10.65, -10.71], "ICOBI": [0.973, 0.981]}}], "broken_back_bonds_in_the_cell": 1, "held_by_hydrogen_bonds_alone": {"HCl": 1}}, "levels_eV": {"about": "The edges are the highest filled and lowest empty levels on the mesh, from the vacuum over the top face. The whole slab's are often states of its untreated back, so the upper half's take only levels with a third or more of their weight above about the starting slab's middle, and can jump by 1 eV or more as a level crosses that share. They are a thin slab's, which may be surface states, and aren't the bulk's ionisation energy or electron affinity.", "edges": {"r²SCAN+rVV10": {"before": {"whole_slab": [-4.39, -0.44], "upper_half": [-4.39, -0.44]}, "after": {"whole_slab": [-5.12, -1.15], "upper_half": [-5.12, -1.04]}}, "HSE06": {"before": {"whole_slab": [-4.87, -0.55], "upper_half": [-4.87, -0.55]}, "after": {"whole_slab": [-5.61, -1.27], "upper_half": [-5.61, -0.94]}}}, "rise_of_the_vacuum_level_over_the_held_atoms'_potential": {"r²SCAN+rVV10": 0.71, "RPBE": 0.7, "rev-vdW-DF2": 0.67, "HSE06": 0.72}}, "other_structures": {"others_that_r²SCAN+rVV10_relaxed_to_within_0.01_to_0.2_eV_a_cell": 2}, "structure": {"about": "Relaxed in r²SCAN+rVV10, in Cartesian Å, and without its 80 deepest atoms.", "cell": [[10.062, 0.0, 0.0], [0.0, 10.062, 0.0], [0.0, 0.0, 28.0]], "added": ["Cl 3.94 6.07 12.70", "H 4.33 7.14 12.07", "Cl 5.05 8.93 10.86", "H 2.52 5.24 9.61"], "others": ["H 10.04 8.79 10.14", "H 7.57 8.78 10.13", "H 7.54 3.77 10.13", "H 0.01 3.77 10.12", "H 2.52 3.67 10.12", "H 10.04 6.31 10.12", "H 5.02 3.78 10.12", "H 7.54 6.31 10.11", "H 2.52 1.40 10.11", "H 7.54 1.28 10.11", "H 5.06 6.29 10.10", "H 5.02 1.31 10.10", "H 0.01 1.28 10.10", "H 2.49 8.30 10.08", "H 2.52 6.84 10.05", "H 2.50 9.90 9.63", "C 2.50 8.92 9.20", "C 2.52 6.22 9.17", "C 0.00 8.38 9.13", "C 7.55 8.37 9.12", "C 5.03 8.35 9.12", "C 7.55 3.35 9.12", "C 0.00 6.74 9.11", "C 0.00 3.34 9.11", "C 5.03 3.35 9.11", "C 7.55 6.75 9.11", "C 7.55 1.72 9.10", "C 5.03 6.72 9.10", "C 5.03 1.74 9.10", "C 0.00 1.72 9.10", "C 2.52 3.32 9.09", "C 2.52 1.75 9.07", "C 3.76 8.79 8.35", "C 6.29 8.74 8.33", "C 1.26 8.79 8.33", "C 8.81 8.73 8.31", "C 8.80 3.71 8.31", "C 1.26 6.35 8.31", "C 6.29 3.71 8.31", "C 3.77 6.34 8.30", "C 1.25 3.70 8.29", "C 8.81 6.40 8.29", "C 3.78 3.70 8.29", "C 6.29 1.38 8.29", "C 8.80 1.37 8.29", "C 6.29 6.39 8.29", "C 3.78 1.38 8.28", "C 1.25 1.37 8.27", "C 6.29 0.01 7.50", "C 8.80 0.01 7.49", "C 8.80 5.04 7.49", "C 6.29 5.04 7.49", "C 3.80 0.02 7.48", "C 1.24 0.02 7.47", "C 1.24 5.03 7.47", "C 3.79 5.02 7.46", "C 3.73 7.58 7.37", "C 1.30 7.59 7.37", "C 6.28 7.59 7.32", "C 8.81 7.59 7.31", "C 8.80 2.56 7.31", "C 6.29 2.56 7.30", "C 1.25 2.56 7.30", "C 3.78 2.56 7.29", "C 7.55 0.01 6.57", "C 7.55 5.04 6.57", "C 2.52 0.01 6.56", "C 5.04 0.01 6.56", "C 10.06 0.01 6.56", "C 2.51 5.03 6.56", "C 10.06 5.03 6.56", "C 5.04 5.03 6.55", "C 5.02 7.59 6.48", "C 0.02 7.58 6.48", "C 2.52 7.59 6.48", "C 7.55 7.59 6.46", "C 7.55 2.56 6.45", "C 10.06 2.56 6.45", "C 2.52 2.56 6.45", "C 5.04 2.56 6.45"]}, "run_times": ["r²SCAN+rVV10 relaxation of the starting surface in our DFT code, with other functionals' single points (160 atoms): 915 s on 16 vCPUs (Intel Xeon).", "r²SCAN+rVV10 relaxations of a gas in our DFT code, with other functionals' single points, 4 runs (2 to 3 atoms): 291 to 1,543 s each on 8 vCPUs (AMD EPYC).", "relaxations with the treatment undone, on the learned potential PET-MAD-S (1.6): 64 s on 16 vCPUs (AMD EPYC 9755).", "r²SCAN+rVV10 relaxations of the surfaces that products leave behind, in our DFT code, with other functionals' single points, 2 runs (158 to 161 atoms): 4,079 to 6,052 s each on 16 vCPUs (AMD EPYC, Intel Xeon).", "HSE06 single points in our DFT code, from r²SCAN+rVV10's states, 2 runs (158 to 161 atoms): 101 to 122 s each on one H100.", "a look for atoms to remove, on the learned potential PET-MAD-S (1.6), 2 runs: 74 to 90 s each on 16 vCPUs (Intel Xeon).", "basin hopping on the learned potentials PET-MAD-XS and PET-MAD-S (1.6), 3 runs (164 atoms): 2,688 to 3,639 s each on 16 vCPUs (AMD EPYC, Intel Xeon).", "random changes to structures, with no calculation, 2 runs: 14 to 16 s each on 4 vCPUs (Intel Xeon).", "relaxations with a learned potential, and not DFT, 4 runs (164 atoms): 2 to 37 s each on one shared H100.", "r²SCAN+rVV10 relaxations of a coverage's candidates in our DFT code, with other functionals' single points, 2 runs (164 atoms): 908 to 1,971 s each on 16 vCPUs (AMD EPYC, AMD EPYC 9755)."]}